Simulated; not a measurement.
{"formula": "Tl3SbS3", "space_group": "R3m", "property": "Raman spectrum", "method": {"name": "harmonic modes at Γ, from force constants by displacements in r²SCAN+rVV10, and Born charges and Raman tensors by perturbation theory in r²SCAN, with Placzek's formula for a powder's areas at 532 nm and 300 K, off resonance", "program": "The DFT code, with our own scripts for the modes, their symmetries and their areas", "known_error": "In our tests on 40 insulators, half of 110 measured Raman lines were met within 1.4%, and nine in ten within 7%; the line of largest area was the one that is measured strongest in 8 of 10 crystals (whose spectra we took from memory), and no efficiency was set against a measured one."}, "notes": ["Strongest means of largest area. Widths aren't calculated, and a narrow line may stand taller.", "Only a few kinds of bond are examined in naming a mode's motion, so it may also stretch others.", "The vibrations are calculated without spin–orbit coupling, which can shift them with such heavy atoms.", "Stability away from Γ wasn't calculated.", "The remaining notes are on the crystal's structure and ground state.", "The gap in r²SCAN+rVV10 is typically 20 to 30% too narrow, by our tests.", "With spin–orbit coupling a gap in r²SCAN+rVV10 is usually too narrow, so it needn't be nearer the real one than the gap without."], "caution": "Some of these results are doubtful; see the notes after them.", "structure": {"cell": {"a": 9.525, "c": 7.39}, "sites": [["Tl", "9b", 0.128, 0.872, 0], ["Sb", "3a", 0, 0, 0.5694], ["S", "9b", 0.13, 0.87, 0.411]], "relaxed_in": "r²SCAN+rVV10", "starting_structure": "a calculated one from the Materials Project"}, "values": {"lines_allowed_by_symmetry": 10, "strongest_line_cm-1": 322, "strongest_line_percent_of_area": 37, "strongest_line_efficiency_1e-9_per_cm_per_sr": 5500, "total_efficiency_1e-9_per_cm_per_sr": 15000, "lines": [{"frequency_cm-1": 34, "symmetry": "E", "area_percent_of_strongest": null, "kinetic_energy_and_motion": "Tl 89%"}, {"frequency_cm-1": 47, "symmetry": "E", "area_percent_of_strongest": null, "kinetic_energy_and_motion": "Tl 86%"}, {"frequency_cm-1": 53, "symmetry": "A1", "area_percent_of_strongest": 15, "kinetic_energy_and_motion": "Tl 79%"}, {"frequency_cm-1": 70, "symmetry": "E", "area_percent_of_strongest": 29, "kinetic_energy_and_motion": "Sb 45%, Tl 39%, S 16%; shifts SbS₃ groups"}, {"frequency_cm-1": 86, "symmetry": "A1", "area_percent_of_strongest": 43, "kinetic_energy_and_motion": "Tl 46%, Sb 40%"}, {"frequency_cm-1": 121, "symmetry": "E", "area_percent_of_strongest": 36, "kinetic_energy_and_motion": "S 87%; turns SbS₃ groups"}, {"frequency_cm-1": 168, "symmetry": "E", "area_percent_of_strongest": 13, "kinetic_energy_and_motion": "S 89%; bends SbS₃ groups"}, {"frequency_cm-1": 177, "symmetry": "A1", "area_percent_of_strongest": 6, "kinetic_energy_and_motion": "S 81%, Sb 18%; bends SbS₃ groups"}, {"frequency_cm-1": 289, "symmetry": "E", "area_percent_of_strongest": 26, "kinetic_energy_and_motion": "S 82%, Sb 18%; stretches Sb–S antisymmetrically"}, {"frequency_cm-1": 322, "symmetry": "A1", "area_percent_of_strongest": 100, "kinetic_energy_and_motion": "S 86%; stretches Sb–S symmetrically"}], "optical_modes_by_where_symmetry_allows_them": {"Raman and infrared": "4A1 + 6E", "neither Raman nor infrared": "2A2"}, "mean_electronic_permittivity": 9.09}, "measured": ["The measured highest infrared-active phonon that isn't an LO mode is 326 cm⁻¹, at liquid-nitrogen temperature, by infrared spectroscopy, on a powder in CsI pellets (Soptrajanov et al., Neues Jahrbuch für Mineralogie, Abhandlungen, 1993).", "A measured frequency includes anharmonicity, which a harmonic one leaves out, and a mode that the measurement doesn't see can lie higher."], "ground_state": {"method": "r²SCAN+rVV10", "program": "dft", "energy_above_hull_meV_per_atom": 0, "magnetic_order": "none"}, "notes_on_the_results": {"notes": ["Its lines under 50 cm⁻¹ aren't counted among the strongest, in the shares or in the efficiencies. They lie close to the laser's own line, and their areas go nearly as the inverse square of an unsure frequency. As calculated, and in percent of the strongest line above 50 cm⁻¹, those areas are 117 at 34 and 38 at 47 cm⁻¹.", "In the vibration at 322 cm⁻¹, with the largest move of an atom taken as 0.1 Å, the first-order changes of length include +0.12 Å for Sb–S (2.44 Å long).", "With a least direct gap of only 1.59 eV in r²SCAN+rVV10, the Raman strengths are rough, and in our test a gap of 1.2 eV gave ZnO the wrong strongest line. They grow fast as a gap narrows, so any error in the gap shows in them, and a laser of 2.33 eV that is near the real gap, or above it, gives other strengths, by resonance.", "Polar modes are given at their transverse frequencies, with only the Raman area that is scattered within about 15 cm⁻¹ of those. Their longitudinal and oblique waves scatter at other frequencies, up to 332 cm⁻¹, and are left out of the lines, the total and the shares."]}, "run_times": {"this_property": ["r²SCAN+rVV10 finite-difference Γ-point phonons with their ground state (7 atoms, 100 k-points): 27 s on 16 vCPUs (AMD EPYC).", "r²SCAN DFPT permittivity and Born charges with their ground state (7 atoms, 100 k-points, further k-points of its own for the field's response): 13 s on 16 vCPUs (AMD EPYC).", "r²SCAN DFPT Raman tensors and χ⁽²⁾ with their ground state (7 atoms, 4×4×4 k-mesh, 8×8×8 k-mesh for the density and further k-points of its own for the field's response): 73 s on 16 vCPUs (AMD EPYC).", "Together these used 30 vCPU-minutes."]}}